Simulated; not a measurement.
{"formula": "Mg3FeAl9Si5", "space_group": "P-62m", "property": "surface energy and work function", "of": {"face": "(1 0 -1 1)", "terminations": ["Si, with Al at 0.20 Å beneath it as cut", "Al, with Al at 0.71 Å and MgSi at 1.32 Å beneath it as cut"]}, "method": {"name": "r²SCAN on a slab", "program": "dft", "known_error": "In our r²SCAN tests, work functions were 0.2 eV too low on average and up to 0.7 (37 faces of 16 crystals), and five elements' mean surface energies within 21% of measurement; compounds' are untested."}, "notes": ["The slab has no spin, so any moment that Fe would take up at the face is left out.", "The surface stress is rough: in our test on one face of a metal, it went from 0.8 to 1.9 N/m with the mesh and the thickness.", "The slab's two sides differ, so its energy and stress are their means, and any pair of numbers is in the order of the terminations.", "The slab is bare and stoichiometric. A learned potential (PET-OMat) chose its cut and starting positions, from which r²SCAN relaxed it, with its middle held. A reconstruction may have been missed, and no other thickness was tried.", "The remaining notes are on the crystal's structure and ground state.", "r²SCAN puts the magnetic metals Cr, Fe and Co too low in energy beside many of their compounds, so one that has been made can seem unstable, most of all where that element is among its competing phases."], "values": {"mean_surface_energy_J_per_m2": 1.05, "work_function_eV": [4.26, 3.87], "mean_tensile_surface_stress_averaged_over_directions_N_per_m": 0.8, "outer_atoms_move_out_from_slab_middle_A": [{"Si": -0.05}, {"Al": -0.28}]}, "structure": {"cell": {"a": 6.588, "c": 7.839}, "sites": [["Mg", "3f", 0.4173, 0, 0], ["Fe", "1b", 0, 0, 0.5], ["Al", "3g", 0.3751, 0, 0.5], ["Al", "6i", 0.7507, 0, 0.2784], ["Si", "1a", 0, 0, 0], ["Si", "4h", "1/3", "2/3", 0.2614]], "relaxed_in": "r²SCAN", "starting_structure": "a measured one from the Crystallography Open Database", "slab": {"atoms": 54, "thickness_A": 13.8, "surface_cell": {"a": 6.59, "b": 10.24, "gamma": 71.2}}}, "ground_state": {"method": "r²SCAN", "program": "dft", "energy_above_hull_meV_per_atom": 32, "magnetic_order": "none"}, "notes_on_the_results": {"notes": ["The cut breaks 15.7 Al–Si (2.52 to 2.79 Å), 6.3 Al–Al (2.79 to 2.84 Å), 6.3 Mg–Si (2.75 to 2.85 Å), 3.1 Mg–Al (3.10 Å) and 1.6 Fe–Al (2.39 Å) bonds per nm², besides 6.3 Mg–Al (3.24 Å), 4.7 Al–Al (3.02 Å) and 3.1 Mg–Mg (3.43 Å) contacts, for the two new faces together.", "Another cut of this face gives 1.11 J/m², as the mean of its two sides."]}, "run_times": {"this_property": ["The learned potential PET-OMat, first guess at the structure, which DFT may not use (18 atoms): 8 s on 4 vCPUs (AMD EPYC).", "The learned potential PET-OMat, screening and relaxations of candidate slabs, 3 runs (at most 112 atoms): from 85 s (1 face) to 5.0 min (12 faces) on 16 vCPUs (AMD EPYC), summing to 8.7 min.", "r²SCAN relaxation in a fixed cell, 4 runs (cell with vacuum): from 24 s (36 atoms, 36 k-points, 5 steps) to 2.1 min (54 atoms, 24 k-points, 8 steps) on 16 vCPUs (AMD EPYC), summing to 4.8 min.", "r²SCAN single point, 7 runs: from 17 s (18 atoms, 9×9×9 k-mesh) to 2.2 min (54 atoms, 54 k-points, cell with vacuum) on 16 vCPUs (AMD EPYC), summing to 7.5 min.", "Together these used 5.6 vCPU-hours.", "These runs were for 4 cuts of its faces together."]}}